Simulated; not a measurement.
{"formula": "Sc6Sb3As2Te", "space_group": "C2/m", "property": "electric field gradients and quadrupole couplings", "method": {"name": "r²SCAN", "program": "dft", "known_error": "In our tests on 74 crystals, 83 quadrupole couplings of various elements lay typically 10% from the measured ones, and within 25% four times in five, though small ones can be far off."}, "notes": ["The gradients are for atoms at rest. Vzz is the tensor's principal value of largest size. A coupling is the size of eQVzz/h, for the isotope's tabulated quadrupole moment Q (Stone, IAEA, INDC(NDS)-0833, 2021). A site's number counts its element's sites in the structure's order.", "Spin–orbit coupling is left out, which can move the gradients at and beside Sb and Te. In our tests it moved some heavy elements' by next to nothing, and Bi's in Bi₂Se₃ by over half."], "values": {"sites": {"Sc1": {"Vzz_1e21_V_per_m2": -0.18, "asymmetry": 0.09, "isotope": "45Sc", "quadrupole_coupling_size_MHz": 0.937, "highest_NQR_line_MHz": 0.201}, "Sc2": {"Vzz_1e21_V_per_m2": 0.69, "asymmetry": 0.05, "isotope": "45Sc", "quadrupole_coupling_size_MHz": 3.65, "highest_NQR_line_MHz": 0.782}, "Sc3": {"Vzz_1e21_V_per_m2": -0.78, "asymmetry": 0.21, "isotope": "45Sc", "quadrupole_coupling_size_MHz": 4.13, "highest_NQR_line_MHz": 0.882}, "Sb1": {"Vzz_1e21_V_per_m2": 4.83, "asymmetry": 0.04, "isotope": "121Sb", "quadrupole_coupling_size_MHz": 63.4, "highest_NQR_line_MHz": 19.0}, "Sb2": {"Vzz_1e21_V_per_m2": -2.65, "asymmetry": 0.37, "isotope": "121Sb", "quadrupole_coupling_size_MHz": 34.8, "highest_NQR_line_MHz": 10.2}, "As": {"Vzz_1e21_V_per_m2": -1.06, "asymmetry": 0.44, "Vzz_axis": "along a", "isotope": "75As", "quadrupole_coupling_size_MHz": 7.98, "highest_NQR_line_MHz": 4.11}, "Te": {"Vzz_1e21_V_per_m2": 2.18, "asymmetry": 0.69}}}, "structure": {"cell": {"a": 17.722, "b": 4.051, "c": 8.155, "beta": 103.49}, "sites": [["Sc", "4i", 0.1725, 0, 0.0729], ["Sc", "4i", 0.1725, 0, 0.6018], ["Sc", "4i", 0.4915, 0, 0.2388], ["Sb", "2a", 0, 0, 0], ["Sb", "4i", 0.3378, 0, 0.6677], ["As", "4i", 0.3318, 0, 0.1654], ["Te", "2c", 0, 0, 0.5]], "relaxed_in": "r²SCAN", "starting_structure": "a calculated one from the Alexandria database"}, "ground_state": {"method": "r²SCAN", "program": "dft", "energy_above_hull_meV_per_atom": 37, "magnetic_order": "none"}, "notes_on_the_results": {"notes": ["By Löwdin's projections, As's p orbital along the axis of Vzz holds 1.40 electrons, and the two across it 1.40 each on average. These counts move charge from anions to cations, so they compare only between sites with like neighbours, and to about 0.03 electron. In our tests an imbalance of under 0.2 electron followed the gradient poorly.", "At Sc1, Sc2, Sc3, Sb1, Sb2 and Te, a coarser mesh of k-points may change the gradient by up to a quarter, or by 0.04 × 10²¹ V/m² where it is small."]}, "run_times": {"this_property": ["r²SCAN single point with electric field gradients, 2 runs (12 atoms): 14 s (288 k-points) and 26 s (756 k-points) on 16 vCPUs (AMD EPYC).", "r²SCAN single point (12 atoms, 288 k-points): 18 s on 16 vCPUs (AMD EPYC).", "Together these used 15 vCPU-minutes."]}}